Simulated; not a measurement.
{"formula": "CaLa2Ag2Al7", "space_group": "R-3m", "property": "optical response and colour of a metal", "method": {"name": "r²SCAN", "program": "dft", "known_error": "In our tests on 21 metals, its reflectance near 633 nm missed the measured one by 4 percentage points in the median, but by 19 to 28 in copper, TiN and AuAl₂, and in an earlier test by 38 in VN."}, "notes": ["The spectrum is that of independent particles, without local fields or spin–orbit coupling. The free electrons' damping isn't calculated, but taken as 0.1 eV. The transitions between bands are smeared by 0.1 eV, and their lifetimes, which would smooth peaks and dips, are left out.", "A reflectance is a flat surface's at normal incidence, and the colour is that of its mirror reflection in daylight. They and ε are means over polarisations. The film is free-standing and has that mean ε, and the sunlight is AM1.5G. The sphere is far smaller than the wavelength, and a value for a range is a mean over photon energy.", "r²SCAN misplaces the f levels of La, so the transitions from or to them are unreliable.", "The lowest plasmon is taken as the first energy at which ε₁ rises through zero with an ε₂ under 2, or under 5 if that zero is sharp. The strongest peak of energy loss can lie far higher. Over 8 eV ε₁ often grazes zero, so the plasmon can be many eV wide, and another zero could have counted. Its energy hasn't been tested against measurement."], "structure": {"cell": {"a": 5.676, "c": 26.967}, "sites": [["Ca", "3a", 0, 0, 0], ["La", "6c", 0, 0, 0.1433], ["Ag", "6c", 0, 0, 0.336], ["Al", "3b", 0, 0, 0.5], ["Al", "18h", 0.1631, 0.8369, 0.2526]], "relaxed_in": "r²SCAN", "starting_structure": "a calculated one from the Open Quantum Materials Database"}, "values": {"unscreened_plasma_energy_of_free_electrons_eV": 4.07, "least_unscreened_plasma_energy_over_polarisations_eV": 3.58, "polarisation_of_plasmon_and_onset": "across c", "lowest_plasmon_eV": 12.8, "interband_onset_eV": null, "reflectance_percent": {"450 nm": 62, "550 nm": 62, "633 nm": 62, "650 nm": 62}, "permittivity_at_633_nm": {"ε1": -4.3, "ε2": 29}, "interband_ε2": {"0.5 eV": 42, "0.75 eV": 39, "1 eV": 34, "1.25 eV": 35, "1.5 eV": 36, "2 eV": 29, "3 eV": 15, "5 eV": 6.3}, "plasmonic_quality_−ε1/ε2_at_633_nm": 0.15, "colour_CIELAB": {"L*": 83, "a*": 0, "b*": 0, "C*": 0}, "sunlight_absorbed_by_an_opaque_piece_percent": 37, "daylight_through_a_10_nm_film_percent": 16, "width_of_hyperbolic_range_eV": 0.0, "absorption_of_a_small_sphere_in_water_um2_per_um3": {"400 to 700 nm": 12, "700 to 1350 nm": 3.8}, "mean_interband_ε2_from_800_to_2500_nm": 36}, "ground_state": {"method": "r²SCAN", "program": "dft", "energy_above_hull_meV_per_atom": 20, "magnetic_order": "none"}, "notes_on_the_results": {"notes": ["The free electrons' plasma energy is 4.07 eV (4.3 across c and 3.6 along c). The plasmon is given for light polarised across c, where the crystal conducts best. That polarisation's ε₁ first rises through zero at 0.92 eV, but with an ε₂ of 37 that is too damped to count as a plasmon. The lowest zero that is sharp, or has little loss, is the plasmon at 12.80 eV.", "For light polarised across c, the ε₂ of the transitions between bands is already over 1 at 0.3 eV, the lowest energy that is looked at, so no onset is given. A clear window, in which it stays under 1 just above the plasmon, is looked for only where the plasmon lies under 5 eV.", "At 633 nm, depending on the polarisation, it reflects 61% across c and 65% along c, a contrast of 4 points.", "The absorption of a small sphere of it in water has no strong, clear peak between 0.5 and 5 eV, but rises to 80 μm² per μm³ by 5 eV. The sphere's plasmon needs ε₁ near −3.5 and a small ε₂.", "From 0.73 eV to 0.92 eV, ε₁ is negative for one polarisation and positive for another, and that is the widest of several such stretches. But to count as hyperbolic it has to be larger in size than ε₂ in both, and no such range is 0.05 eV wide. Within that stretch it comes nearest at 0.81 eV, where ε is −3.4 + 41i across c and 3.3 + 39i along c."]}, "run_times": {"this_property": ["r²SCAN single point with independent-particle optics (12 atoms, 256 k-points, 148 bands, k·p interpolation between the k-points): 79 s on 4 vCPUs (AMD EPYC)."]}}